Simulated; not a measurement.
{"material": "amorphous Al₇₈Mg₂₂ oxide", "family": "silicate glasses and oxynitrides", "design": {"base": "Al", "second": "Mg", "second_percent": 22, "third": null, "third_percent": 0, "fourth": null, "fourth_percent": 0, "nitrogen": 0}, "nominal_atomic_percent": {"Al": 32.64, "Mg": 9.21, "O": 58.16}, "method": "One cell of this glass, which learned potentials quenched from the melt and DFT then relaxed. One cell's values scatter about the glass's. Springs kept the hot anions from pairing. So fast a quench leaves more disorder than a real glass has, and the composition may really crystallise or unmix. VASP then calculated the cells in r²SCAN+rVV10 at one k-point, without spin. A cell counts as relaxed if no force is over 0.15 eV/Å. A learned potential proposes how the ions follow a strain or a field, and directions in which it slides are pinned. That can leave one cell's modulus a fifth too high. The moduli are Voigt's averages, an upper bound. Neighbours are counted within 1.32 times the cation's usual distance to its three nearest anions, and their means are over the cations. The mean bond length averages each kind of bond's median. The formation energy is from the elements' crystals and molecules, whose runs had their own cutoff and k-meshes, with no correction. The electrons' responses are plain r²SCAN's. The spectrum is of independent electrons on a finer mesh, with the empty bands raised by HSE06's shift. Tauc's line is fitted where α is 30,000 to 200,000 per cm, and no gap is given where it ends well below the cells' lowest transitions. The index is at 633 nm, from ε∞ in a finite field, with that spectrum's dispersion.", "check_against_measurements": {"summary": "Against measurements on dense films and bulk glasses of oxides and oxynitrides, this method's mean error, and its root-mean-square error in a change, were: density 1% low and 5% (45 cases); Young's modulus 18% low and 21% (29 cases); index 1% high and 3% (34 cases); dielectric constant κ 3% low and 37% (76 cases); Tauc gap 13% low and 23% (31 cases, and 1 with no value). Over amorphous materials of all sorts, they were 1% high and 2% for 50 bond lengths, and 1% high and 13% for 53 coordination numbers. No formation energy or thermal conductivity was compared.", "properties": {"density": {"bar": "met", "least_change_taken_as_resolved": "12%"}, "Young's modulus": {"bar": "missed, with an error in a change of 21% (23% among films), against a bar of 11% and 64% for predicting no change", "least_change_taken_as_resolved": "26%"}, "refractive index": {"bar": "missed, with an error in a change of 4.1% among films, against a bar of 3.5% and 19% for predicting no change", "least_change_taken_as_resolved": "7%"}, "dielectric constant κ": {"bar": "missed, with an error in a change of 37% (45% among films), against a bar of 15% and 90% for predicting no change", "least_change_taken_as_resolved": "57%"}, "Tauc gap": {"bar": "missed, with an error in a change of 23%, against a bar of 9% and 39% for predicting no change", "least_change_taken_as_resolved": "26%"}, "mean bond length": {"bar": "missed, with an error in a change of 2.7% among films, against a bar of 2% and 22% for predicting no change", "least_change_taken_as_resolved": "4%"}, "mean coordination number": {"bar": "missed, with an error in a change of 13% (15% among films), against a bar of 10% and 69% for predicting no change", "least_change_taken_as_resolved": "17%"}}}, "atoms_in_the_cell": {"Al": 32, "Mg": 9, "O": 57}, "density_g_per_cm3": 2.981, "youngs_modulus_gpa": 130.962, "mean_coordination": 4.341, "mean_bond_length_angstrom": 1.846, "formation_energy_ev_per_atom": -3.169, "static_dielectric_constant": 8.292, "refractive_index": 1.649, "tauc_gap_ev": 5.172, "bulk_modulus_gpa": 93.206, "shear_modulus_gpa": 51.73, "electronic_dielectric_constant": 2.678, "hse06_gap_between_levels_at_gamma_ev": 4.816, "failures": [], "structure_from_the_learned_potential": {"cubic_cell_side_angstrom": 10.358, "positions_angstrom": {"Al": [[7.61, 6.851, 4.167], [8.658, 1.188, 9.044], [8.642, 0.476, 6.232], [6.141, 9.416, 5.14], [6.476, 3.858, 3.153], [0.502, 2.403, 2.497], [4.622, 2.754, 5.123], [3.65, 1.695, 9.279], [5.682, 7.337, 7.057], [0.513, 9.682, 2.779], [9.456, 6.12, 6.731], [8.142, 9.314, 0.815], [0.979, 7.084, 10.138], [8.408, 3.037, 0.834], [9.046, 7.156, 1.708], [2.363, 7.139, 7.427], [2.95, 4.864, 9.651], [5.757, 8.886, 2.339], [3.597, 9.542, 7.108], [5.931, 1.003, 0.552], [10.153, 3.356, 5.369], [6.522, 9.867, 8.273], [3.068, 1.144, 1.739], [5.265, 4.298, 7.711], [3.453, 7.122, 1.549], [8.169, 4.307, 8.739], [5.648, 4.049, 0.208], [8.357, 7.677, 9.082], [2.373, 4.804, 5.154], [0.41, 9.504, 8.3], [3.418, 10.233, 4.221], [10.13, 8.283, 5.578]], "Mg": [[3.598, 9.213, 10.076], [2.289, 7.426, 4.407], [8.251, 1.43, 3.711], [0.154, 5.209, 2.701], [2.603, 2.183, 6.672], [7.185, 4.208, 5.833], [3.3, 4.323, 2.509], [4.859, 6.097, 4.714], [0.712, 2.446, 9.677]], "O": [[9.253, 1.894, 5.501], [7.905, 7.534, 0.418], [7.784, 2.933, 2.469], [5.053, 9.7, 3.787], [1.428, 3.577, 6.012], [5.314, 10.315, 9.507], [8.975, 6.244, 3.162], [0.043, 0.701, 8.994], [6.822, 10.113, 1.576], [4.116, 7.843, 7.751], [9.906, 9.641, 6.686], [5.124, 2.462, 9.965], [6.903, 3.723, 7.725], [4.294, 3.179, 6.823], [3.236, 0.802, 7.808], [5.432, 9.839, 6.738], [4.726, 8.249, 1.066], [3.025, 5.463, 0.942], [7.652, 1.618, 0.105], [3.828, 7.02, 3.25], [2.981, 6.23, 5.987], [3.469, 1.464, 4.952], [4.711, 4.924, 9.276], [0.012, 6.219, 0.954], [9.655, 8.904, 1.693], [0.62, 7.039, 6.581], [1.703, 5.545, 3.737], [6.086, 7.663, 5.332], [2.302, 10.216, 2.795], [7.114, 7.968, 2.934], [5.629, 5.63, 6.658], [9.278, 2.975, 8.922], [7.419, 4.336, 0.032], [6.696, 5.3, 4.174], [6.926, 8.073, 8.065], [10.296, 3.531, 3.66], [6.284, 2.79, 4.618], [9.118, 4.572, 6.07], [10.167, 3.014, 1.003], [0.597, 8.528, 4.095], [2.229, 2.614, 2.215], [2.74, 0.698, 0.082], [5.291, 4.21, 1.909], [2.03, 8.88, 8.034], [7.65, 0.798, 7.618], [10.088, 0.882, 2.899], [10.156, 8.053, 9.151], [2.946, 9.126, 5.488], [1.939, 6.113, 8.878], [2.196, 8.021, 0.625], [8.145, 9.69, 9.458], [8.673, 7.278, 5.611], [3.9, 4.208, 4.399], [7.683, 10.219, 4.905], [2.497, 3.185, 9.215], [4.762, 1.211, 1.877], [8.701, 5.99, 8.336]]}}, "structure_relaxed_by_dft": {"cubic_cell_side_angstrom": 10.357, "positions_angstrom": {"Al": [[7.608, 6.848, 4.167], [8.653, 1.19, 9.045], [8.642, 0.482, 6.225], [6.143, 9.411, 5.14], [6.47, 3.857, 3.162], [0.502, 2.405, 2.494], [4.618, 2.744, 5.13], [3.646, 1.702, 9.279], [5.682, 7.326, 7.06], [0.525, 9.675, 2.761], [9.461, 6.122, 6.728], [8.139, 9.311, 0.819], [0.976, 7.086, 10.133], [8.401, 3.041, 0.841], [9.042, 7.146, 1.704], [2.366, 7.143, 7.425], [2.948, 4.871, 9.653], [5.755, 8.888, 2.342], [3.6, 9.54, 7.111], [5.929, 1.005, 0.554], [10.149, 3.357, 5.359], [6.52, 9.869, 8.271], [3.07, 1.155, 1.744], [5.26, 4.287, 7.715], [3.456, 7.128, 1.547], [8.166, 4.31, 8.734], [5.644, 4.054, 0.213], [8.356, 7.681, 9.077], [2.375, 4.795, 5.158], [0.413, 9.505, 8.298], [3.418, 10.22, 4.223], [10.13, 8.287, 5.565]], "Mg": [[3.587, 9.228, 10.09], [2.293, 7.411, 4.407], [8.254, 1.406, 3.688], [0.158, 5.215, 2.701], [2.597, 2.166, 6.66], [7.186, 4.198, 5.836], [3.295, 4.341, 2.519], [4.859, 6.095, 4.721], [0.702, 2.453, 9.667]], "O": [[9.257, 1.89, 5.482], [7.908, 7.535, 0.414], [7.776, 2.93, 2.474], [5.051, 9.689, 3.795], [1.426, 3.563, 6.003], [5.316, 10.316, 9.507], [8.967, 6.235, 3.158], [0.04, 0.702, 8.995], [6.821, 10.117, 1.579], [4.119, 7.84, 7.744], [9.91, 9.645, 6.68], [5.121, 2.466, 9.969], [6.899, 3.716, 7.727], [4.283, 3.178, 6.824], [3.238, 0.803, 7.809], [5.434, 9.84, 6.735], [4.719, 8.268, 1.07], [3.023, 5.47, 0.944], [7.648, 1.624, 0.106], [3.835, 7.013, 3.25], [2.982, 6.222, 5.993], [3.469, 1.452, 4.95], [4.709, 4.925, 9.277], [0.013, 6.213, 0.947], [9.655, 8.899, 1.69], [0.625, 7.047, 6.574], [1.707, 5.542, 3.741], [6.086, 7.658, 5.337], [2.31, 10.215, 2.794], [7.108, 7.967, 2.938], [5.629, 5.621, 6.662], [9.272, 2.974, 8.909], [7.417, 4.335, 0.03], [6.695, 5.298, 4.184], [6.93, 8.074, 8.056], [10.287, 3.535, 3.651], [6.281, 2.79, 4.627], [9.118, 4.572, 6.069], [10.158, 3.003, 0.997], [0.604, 8.525, 4.082], [2.228, 2.623, 2.218], [2.742, 0.705, 0.088], [5.286, 4.21, 1.916], [2.032, 8.883, 8.032], [7.65, 0.799, 7.61], [10.095, 0.877, 2.888], [10.155, 8.053, 9.144], [2.942, 9.116, 5.49], [1.94, 6.121, 8.879], [2.189, 8.026, 0.628], [8.139, 9.692, 9.459], [8.675, 7.274, 5.603], [3.903, 4.203, 4.406], [7.686, 10.209, 4.903], [2.493, 3.192, 9.227], [4.765, 1.212, 1.882], [8.697, 5.991, 8.332]]}}, "run_times": ["melt and quench on the learned potential PET-MAD-S 1.6 (with VASP's single points, to correct its pressure), 6 runs (98 atoms): 5,177 to 6,874 s each on 4 vCPUs (AMD EPYC).", "r²SCAN+rVV10 relaxation in VASP, 6 runs (98 atoms): 170 to 338 s each on 16 vCPUs (AMD EPYC, Intel Xeon).", "r²SCAN response to a field in VASP, 4 runs (98 atoms): 381 to 921 s each on 16 vCPUs (AMD EPYC, Intel Xeon).", "r²SCAN+rVV10 force constants in VASP, 4 runs (98 atoms): 360 to 636 s each on 16 vCPUs (AMD EPYC, Intel Xeon).", "r²SCAN+rVV10 elastic constants in VASP, 6 runs (98 atoms): 518 to 887 s each on 16 vCPUs (AMD EPYC, Intel Xeon).", "HSE06 levels in VASP, 4 runs (98 atoms): 91 to 111 s each on 16 vCPUs (AMD EPYC, Intel Xeon).", "r²SCAN optical spectrum in VASP, 4 runs (98 atoms): 332 to 434 s each on 16 vCPUs (AMD EPYC)."]}